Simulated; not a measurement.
{"material": "amorphous Sc₀.₇Zr₀.₃O₁.₆₅ on 4H-SiC", "family": "amorphous insulators on GaN and silicon carbide", "design": {"channel": "4H-SiC", "host": "Sc", "guest": "Zr", "share": 0.3, "nitrogen": 0}, "what": "one periodic stack of amorphous Sc₀.₇Zr₀.₃O₁.₆₅ and 4H-SiC(0001), with two interfaces", "formula": "Sc26Zr11C120H24O73Si120", "method": "Quenched from the melt with the learned potential PET-MAD, and partly relaxed in r²SCAN with the channel's inner planes held. The barriers use this stack's line-up, HSE06 edges for the channel, and dielectric-dependent PBE0 edges for the vibrating glass. The channel is two mirrored halves, whose backs are capped with hydrogen and face each other across a gap.", "check_against_measurements": {"summary": "Barriers for holes were compared with 18 photoemission values from three groups, mostly of simple oxides on GaN. A change of insulator within one group's values was 0.63 eV off, against 1.03 eV for predicting no change, but among the metal oxides alone it was hardly better than predicting no change. Barriers for electrons failed the same check (1.6 eV off, no better than no change), and oxynitrides, the interface's own dipole and the other properties are unchecked.", "properties": {"barrier for holes": {"bar": "missed, with an error in a change of 0.63 eV, where 0.5 was allowed and predicting no change gives 1.03", "least_change_taken_as_resolved": "0.65 eV"}}, "failed": {"barrier for electrons": "an error in a change of 1.63 eV, against a bar of 0.50 and 1.60 for predicting no change"}}, "known_limit": "Against 12 measured cases on GaN and SiC, ten of this method's conduction edges were within about 0.8 eV, as often high as low. MgO's was about 3 eV too low, and that of an oxide of Al and Ti 1.5 eV too high. So a change in the barrier for electrons between insulators was no better than predicting none.", "caveats": ["By our own rule, a cell is partly crystallised if its cations' strongest Bragg peak is over half a perfect crystal's. Glassy ones have 0.15 to 0.4 of it, and some lie between.", "The hybrid's gaps of these glasses can miss those of real films by about 2 eV either way. Silica's is 9.9 eV against a measured 8.9 (Afanas'ev and Stesmans, 2000), and MgO's barriers on GaN are 2.3 eV for holes and 0.1 for electrons, against a measured 1.2 and 2.8 (Supardan and colleagues, 2019)."], "quench_ps": 13.8, "partly_crystallised": false, "strongest_bragg_peak_of_the_cations": 0.455, "barriers_ev": {"electrons": 0.609, "holes": 2.075}, "r2scan_gap_at_one_k_point_ev": 2.981, "largest_force_left_ev_angstrom": 0.079, "structure_from_learned_potential": {"lattice_angstrom": [[9.228, 5.328, 0.0], [-9.228, 5.328, 0.0], [0.0, 0.0, 43.762]], "sites_fractional": [["Si", 0.0029, 0.505, 0.6263], ["Si", 0.1666, 0.8376, 0.6268], ["Si", 0.9991, 0.0029, 0.627], ["Si", 0.1651, 0.3347, 0.6255], ["Si", 0.3329, 0.6702, 0.6252], ["Si", 0.3312, 0.1675, 0.628], ["Si", 0.4941, 0.503, 0.6255], ["Si", 0.6668, 0.8378, 0.6265], ["Si", 0.4987, 0.0025, 0.6255], ["Si", 0.6697, 0.3399, 0.6269], ["Si", 0.8301, 0.6698, 0.6268], ["Si", 0.8354, 0.1727, 0.6262], ["C", 0.1673, 0.6716, 0.6118], ["C", 0.3328, 0.0026, 0.6118], ["C", 0.1654, 0.1679, 0.6123], ["C", 0.3292, 0.5019, 0.6111], ["C", 0.5005, 0.8361, 0.6117], ["C", 0.4995, 0.3356, 0.613], ["C", 0.6645, 0.6698, 0.6119], ["C", 0.834, 0.0043, 0.6123], ["C", 0.6672, 0.1708, 0.6126], ["C", 0.8352, 0.5052, 0.6122], ["C", 0.9986, 0.836, 0.6129], ["C", 0.0, 0.3366, 0.6115], ["Si", 0.1666, 0.6676, 0.5687], ["Si", 0.3331, 0.0005, 0.5689], ["Si", 0.1664, 0.1665, 0.569], ["Si", 0.3324, 0.5002, 0.5683], ["Si", 0.5001, 0.8336, 0.5686], ["Si", 0.4999, 0.3333, 0.5693], ["Si", 0.6664, 0.6673, 0.5688], ["Si", 0.8337, 0.0008, 0.5689], ["Si", 0.6668, 0.1676, 0.569], ["Si", 0.8335, 0.501, 0.569], ["Si", 0.9997, 0.8338, 0.5691], ["Si", 0.9999, 0.3337, 0.5686], ["C", 0.1667, 0.5, 0.5544], ["C", 0.3333, 0.8333, 0.5544], ["C", 0.1667, 1.0, 0.5544], ["C", 0.3333, 0.3333, 0.5544], ["C", 0.5, 0.6667, 0.5544], ["C", 0.5, 0.1667, 0.5544], ["C", 0.6667, 0.5, 0.5544], ["C", 0.8333, 0.8333, 0.5544], ["C", 0.6667, 1.0, 0.5544], ["C", 0.8333, 0.3333, 0.5544], ["C", 0.0, 0.6667, 0.5544], ["C", 0.0, 0.1667, 0.5544], ["Si", 0.1667, 0.5, 0.5111], ["Si", 0.3333, 0.8333, 0.5111], ["Si", 0.1667, 1.0, 0.5111], ["Si", 0.3333, 0.3333, 0.5111], ["Si", 0.5, 0.6667, 0.5111], ["Si", 0.5, 0.1667, 0.5111], ["Si", 0.6667, 0.5, 0.5111], ["Si", 0.8333, 0.8333, 0.5111], ["Si", 0.6667, 1.0, 0.5111], ["Si", 0.8333, 0.3333, 0.5111], ["Si", 0.0, 0.6667, 0.5111], ["Si", 0.0, 0.1667, 0.5111], ["C", 0.1667, 0.6667, 0.4967], ["C", 0.3333, 0.0, 0.4967], ["C", 0.1667, 0.1667, 0.4967], ["C", 0.3333, 0.5, 0.4967], ["C", 0.5, 0.8333, 0.4967], ["C", 0.5, 0.3333, 0.4967], ["C", 0.6667, 0.6667, 0.4967], ["C", 0.8333, 0.0, 0.4967], ["C", 0.6667, 0.1667, 0.4967], ["C", 0.8333, 0.5, 0.4967], ["C", 0.0, 0.8333, 0.4967], ["C", 0.0, 0.3333, 0.4967], ["Si", 0.1667, 0.6667, 0.4536], ["Si", 0.3333, 0.0, 0.4536], ["Si", 0.1667, 0.1667, 0.4536], ["Si", 0.3333, 0.5, 0.4536], ["Si", 0.5, 0.8333, 0.4536], ["Si", 0.5, 0.3333, 0.4536], ["Si", 0.6667, 0.6667, 0.4536], ["Si", 0.8333, 0.0, 0.4536], ["Si", 0.6667, 0.1667, 0.4536], ["Si", 0.8333, 0.5, 0.4536], ["Si", 0.0, 0.8333, 0.4536], ["Si", 0.0, 0.3333, 0.4536], ["C", 1.0, 0.5, 0.4393], ["C", 0.1667, 0.8333, 0.4393], ["C", 0.0, 0.0, 0.4393], ["C", 0.1667, 0.3333, 0.4393], ["C", 0.3333, 0.6667, 0.4393], ["C", 0.3333, 0.1667, 0.4393], ["C", 0.5, 0.5, 0.4393], ["C", 0.6667, 0.8333, 0.4393], ["C", 0.5, 1.0, 0.4393], ["C", 0.6667, 0.3333, 0.4393], ["C", 0.8333, 0.6667, 0.4393], ["C", 0.8333, 0.1667, 0.4393], ["Si", 1.0, 0.5, 0.3961], ["Si", 0.1667, 0.8333, 0.3961], ["Si", 0.0, 0.0, 0.3961], ["Si", 0.1667, 0.3333, 0.3961], ["Si", 0.3333, 0.6667, 0.3961], ["Si", 0.3333, 0.1667, 0.3961], ["Si", 0.5, 0.5, 0.3961], ["Si", 0.6667, 0.8333, 0.3961], ["Si", 0.5, 1.0, 0.3961], ["Si", 0.6667, 0.3333, 0.3961], ["Si", 0.8333, 0.6667, 0.3961], ["Si", 0.8333, 0.1667, 0.3961], ["C", 0.1667, 0.6667, 0.3817], ["C", 0.3333, 0.0, 0.3817], ["C", 0.1667, 0.1667, 0.3817], ["C", 0.3333, 0.5, 0.3817], ["C", 0.5, 0.8333, 0.3817], ["C", 0.5, 0.3333, 0.3817], ["C", 0.6667, 0.6667, 0.3817], ["C", 0.8333, 0.0, 0.3817], ["C", 0.6667, 0.1667, 0.3817], ["C", 0.8333, 0.5, 0.3817], ["C", 0.0, 0.8333, 0.3817], ["C", 0.0, 0.3333, 0.3817], ["H", 0.1667, 0.6667, 0.3572], ["H", 0.3333, 0.0, 0.3572], ["H", 0.1667, 0.1667, 0.3572], ["H", 0.3333, 0.5, 0.3572], ["H", 0.5, 0.8333, 0.3572], ["H", 0.5, 0.3333, 0.3572], ["H", 0.6667, 0.6667, 0.3572], ["H", 0.8333, 0.0, 0.3572], ["H", 0.6667, 0.1667, 0.3572], ["H", 0.8333, 0.5, 0.3572], ["H", 0.0, 0.8333, 0.3572], ["H", 0.0, 0.3333, 0.3572], ["Si", 0.0024, 0.5016, 0.9998], ["Si", 0.1722, 0.8369, 0.0001], ["Si", 0.0017, 0.9979, 0.9983], ["Si", 0.1643, 0.3312, 0.0008], ["Si", 0.3345, 0.6593, 0.9998], ["Si", 0.3406, 0.1687, 0.0007], ["Si", 0.5021, 0.4955, 0.0007], ["Si", 0.6656, 0.8285, 0.9995], ["Si", 0.5038, 0.0003, 0.9988], ["Si", 0.6701, 0.332, 0.001], ["Si", 0.8364, 0.6651, 0.9982], ["Si", 0.8364, 0.1615, 0.9989], ["C", 0.1699, 0.6669, 0.0136], ["C", 0.3385, 0.0009, 0.0145], ["C", 0.168, 0.1648, 0.0134], ["C", 0.3342, 0.495, 0.0147], ["C", 0.4999, 0.831, 0.0134], ["C", 0.5044, 0.333, 0.0155], ["C", 0.6688, 0.6643, 0.0136], ["C", 0.8343, 0.9955, 0.0136], ["C", 0.6703, 0.1639, 0.0138], ["C", 0.8363, 0.5006, 0.014], ["C", 0.0019, 0.8324, 0.0134], ["C", 0.9987, 0.3322, 0.0141], ["Si", 0.1672, 0.6668, 0.0572], ["Si", 0.3345, 0.0001, 0.0575], ["Si", 0.1666, 0.166, 0.0572], ["Si", 0.3335, 0.4991, 0.0577], ["Si", 0.4999, 0.8332, 0.0571], ["Si", 0.5007, 0.3333, 0.058], ["Si", 0.6674, 0.6664, 0.0572], ["Si", 0.8335, 0.9992, 0.0571], ["Si", 0.6673, 0.1658, 0.0572], ["Si", 0.834, 0.5005, 0.0574], ["Si", 0.9999, 0.8332, 0.057], ["Si", 0.9992, 0.3331, 0.0574], ["C", 0.1667, 0.5, 0.0718], ["C", 0.3333, 0.8333, 0.0718], ["C", 0.1667, 1.0, 0.0718], ["C", 0.3333, 0.3333, 0.0718], ["C", 0.5, 0.6667, 0.0718], ["C", 0.5, 0.1667, 0.0718], ["C", 0.6667, 0.5, 0.0718], ["C", 0.8333, 0.8333, 0.0718], ["C", 0.6667, 1.0, 0.0718], ["C", 0.8333, 0.3333, 0.0718], ["C", 0.0, 0.6667, 0.0718], ["C", 0.0, 0.1667, 0.0718], ["Si", 0.1667, 0.5, 0.1151], ["Si", 0.3333, 0.8333, 0.1151], ["Si", 0.1667, 1.0, 0.1151], ["Si", 0.3333, 0.3333, 0.1151], ["Si", 0.5, 0.6667, 0.1151], ["Si", 0.5, 0.1667, 0.1151], ["Si", 0.6667, 0.5, 0.1151], ["Si", 0.8333, 0.8333, 0.1151], ["Si", 0.6667, 1.0, 0.1151], ["Si", 0.8333, 0.3333, 0.1151], ["Si", 0.0, 0.6667, 0.1151], ["Si", 0.0, 0.1667, 0.1151], ["C", 0.1667, 0.6667, 0.1295], ["C", 0.3333, 0.0, 0.1295], ["C", 0.1667, 0.1667, 0.1295], ["C", 0.3333, 0.5, 0.1295], ["C", 0.5, 0.8333, 0.1295], ["C", 0.5, 0.3333, 0.1295], ["C", 0.6667, 0.6667, 0.1295], ["C", 0.8333, 0.0, 0.1295], ["C", 0.6667, 0.1667, 0.1295], ["C", 0.8333, 0.5, 0.1295], ["C", 0.0, 0.8333, 0.1295], ["C", 0.0, 0.3333, 0.1295], ["Si", 0.1667, 0.6667, 0.1726], ["Si", 0.3333, 0.0, 0.1726], ["Si", 0.1667, 0.1667, 0.1726], ["Si", 0.3333, 0.5, 0.1726], ["Si", 0.5, 0.8333, 0.1726], ["Si", 0.5, 0.3333, 0.1726], ["Si", 0.6667, 0.6667, 0.1726], ["Si", 0.8333, 0.0, 0.1726], ["Si", 0.6667, 0.1667, 0.1726], ["Si", 0.8333, 0.5, 0.1726], ["Si", 0.0, 0.8333, 0.1726], ["Si", 0.0, 0.3333, 0.1726], ["C", 1.0, 0.5, 0.1869], ["C", 0.1667, 0.8333, 0.1869], ["C", 0.0, 0.0, 0.1869], ["C", 0.1667, 0.3333, 0.1869], ["C", 0.3333, 0.6667, 0.1869], ["C", 0.3333, 0.1667, 0.1869], ["C", 0.5, 0.5, 0.1869], ["C", 0.6667, 0.8333, 0.1869], ["C", 0.5, 1.0, 0.1869], ["C", 0.6667, 0.3333, 0.1869], ["C", 0.8333, 0.6667, 0.1869], ["C", 0.8333, 0.1667, 0.1869], ["Si", 1.0, 0.5, 0.2301], ["Si", 0.1667, 0.8333, 0.2301], ["Si", 0.0, 0.0, 0.2301], ["Si", 0.1667, 0.3333, 0.2301], ["Si", 0.3333, 0.6667, 0.2301], ["Si", 0.3333, 0.1667, 0.2301], ["Si", 0.5, 0.5, 0.2301], ["Si", 0.6667, 0.8333, 0.2301], ["Si", 0.5, 1.0, 0.2301], ["Si", 0.6667, 0.3333, 0.2301], ["Si", 0.8333, 0.6667, 0.2301], ["Si", 0.8333, 0.1667, 0.2301], ["C", 0.1667, 0.6667, 0.2446], ["C", 0.3333, 0.0, 0.2446], ["C", 0.1667, 0.1667, 0.2446], ["C", 0.3333, 0.5, 0.2446], ["C", 0.5, 0.8333, 0.2446], ["C", 0.5, 0.3333, 0.2446], ["C", 0.6667, 0.6667, 0.2446], ["C", 0.8333, 0.0, 0.2446], ["C", 0.6667, 0.1667, 0.2446], ["C", 0.8333, 0.5, 0.2446], ["C", 0.0, 0.8333, 0.2446], ["C", 0.0, 0.3333, 0.2446], ["H", 0.1667, 0.6667, 0.269], ["H", 0.3333, 0.0, 0.269], ["H", 0.1667, 0.1667, 0.269], ["H", 0.3333, 0.5, 0.269], ["H", 0.5, 0.8333, 0.269], ["H", 0.5, 0.3333, 0.269], ["H", 0.6667, 0.6667, 0.269], ["H", 0.8333, 0.0, 0.269], ["H", 0.6667, 0.1667, 0.269], ["H", 0.8333, 0.5, 0.269], ["H", 0.0, 0.8333, 0.269], ["H", 0.0, 0.3333, 0.269], ["O", 0.4859, 0.5971, 0.9107], ["O", 0.678, 0.9251, 0.8441], ["Sc", 0.9977, 0.0079, 0.7582], ["O", 0.2635, 0.2424, 0.9111], ["Zr", 0.4819, 0.4572, 0.7547], ["O", 0.9729, 0.8505, 0.7243], ["O", 0.6663, 0.3254, 0.9641], ["O", 0.6787, 0.647, 0.7209], ["O", 0.1306, 0.1378, 0.7226], ["O", 0.3642, 0.4251, 0.7932], ["Zr", 0.4625, 0.8667, 0.7626], ["Sc", 0.8377, 0.6654, 0.7495], ["O", 0.6972, 0.1936, 0.7179], ["O", 0.0735, 0.8601, 0.9078], ["Sc", 0.3076, 0.5619, 0.8121], ["O", 0.8919, 0.5245, 0.7278], ["O", 0.2682, 0.7354, 0.9104], ["Zr", 0.7826, 0.1507, 0.7575], ["O", 0.4798, 0.5066, 0.6624], ["Sc", 0.2762, 0.2204, 0.8082], ["O", 0.3395, 0.6418, 0.9627], ["O", 0.8132, 0.306, 0.7878], ["Sc", 0.8152, 0.826, 0.6944], ["O", 0.4297, 0.2504, 0.7707], ["O", 0.9945, 0.0012, 0.6655], ["O", 0.3148, 0.1533, 0.6646], ["Sc", 0.1717, 0.0104, 0.6947], ["O", 0.7768, 0.7693, 0.9026], ["O", 0.5927, 0.1601, 0.8737], ["Sc", 0.4551, 0.8129, 0.9352], ["O", 0.6806, 0.9524, 0.7723], ["Sc", 0.1255, 0.2218, 0.8767], ["Sc", 0.6808, 0.8237, 0.806], ["O", 0.5044, 0.8754, 0.7186], ["Sc", 0.8049, 0.6268, 0.8167], ["O", 0.0074, 0.5094, 0.9616], ["O", 0.1783, 0.8517, 0.9627], ["Zr", 0.7901, 0.3886, 0.8763], ["Sc", 0.6713, 0.5879, 0.9301], ["O", 0.1503, 0.0139, 0.7888], ["Zr", 0.5768, 0.1967, 0.9285], ["O", 0.0118, 0.5025, 0.6633], ["Sc", 0.6246, 0.4941, 0.6866], ["O", 0.5223, 0.3542, 0.7189], ["O", 0.4994, 0.4856, 0.9629], ["Sc", 0.5869, 0.7358, 0.8731], ["O", 0.7827, 0.2415, 0.9127], ["O", 0.4986, 0.9931, 0.6631], ["O", 0.2519, 0.7716, 0.7775], ["Sc", 0.2, 0.0378, 0.9352], ["O", 0.3834, 0.6353, 0.8545], ["O", 0.1109, 0.5333, 0.8338], ["O", 0.9793, 0.6591, 0.7832], ["Zr", 0.1435, 0.8386, 0.8079], ["Sc", 0.8182, 0.9526, 0.9327], ["Sc", 0.734, 0.0769, 0.8748], ["O", 0.5502, 0.0907, 0.7707], ["O", 0.9784, 0.5327, 0.8968], ["Sc", 0.0763, 0.6958, 0.93], ["O", 0.5112, 0.0039, 0.9604], ["O", 0.8395, 0.1798, 0.6644], ["O", 0.6884, 0.3595, 0.6645], ["Zr", 0.9921, 0.3298, 0.8142], ["O", 0.1613, 0.3333, 0.6634], ["O", 0.1523, 0.2952, 0.8328], ["Sc", 0.665, 0.0153, 0.6903], ["O", 0.4776, 0.7101, 0.7866], ["Zr", 0.2368, 0.505, 0.6951], ["O", 0.171, 0.0682, 0.8588], ["Sc", 0.4849, 0.1654, 0.7338], ["O", 0.8511, 0.154, 0.9614], ["O", 0.8122, 0.6718, 0.6644], ["O", 0.6733, 0.5049, 0.7789], ["Zr", 0.3699, 0.0688, 0.8638], ["Sc", 0.9756, 0.3414, 0.9356], ["O", 0.1494, 0.4066, 0.903], ["O", 0.6579, 0.8226, 0.9617], ["O", 0.6785, 0.8557, 0.6641], ["Sc", 0.9644, 0.8793, 0.8753], ["O", 0.1531, 0.338, 0.9631], ["Sc", 0.3282, 0.8383, 0.6908], ["O", 0.9602, 0.1613, 0.7797], ["O", 0.648, 0.4065, 0.9069], ["O", 0.6771, 0.6805, 0.8382], ["O", 0.8361, 0.6596, 0.9605], ["O", 0.2134, 0.6617, 0.7181], ["Zr", 0.3228, 0.4285, 0.9325], ["O", 0.8414, 0.8115, 0.7829], ["O", 0.0275, 0.3617, 0.7154], ["O", 0.3761, 0.0609, 0.9107], ["Sc", 0.8606, 0.382, 0.6939], ["O", 0.8766, 0.2677, 0.8539], ["O", 0.3549, 0.1742, 0.9637], ["Zr", 0.0779, 0.5797, 0.7539], ["O", 0.8318, 0.0224, 0.718], ["O", 0.9848, 0.7674, 0.8403], ["Sc", 0.1952, 0.5877, 0.8763], ["O", 0.13, 0.4639, 0.7792], ["O", 0.1723, 0.8467, 0.6644], ["Sc", 0.6101, 0.2963, 0.7995], ["O", 0.9318, 0.0627, 0.892], ["O", 0.3615, 0.501, 0.7257], ["O", 0.6251, 0.9141, 0.9061], ["O", 0.3034, 0.8953, 0.8385], ["O", 0.0031, 0.9987, 0.9601], ["O", 0.4412, 0.2221, 0.8304], ["Sc", 0.0101, 0.1791, 0.6946], ["O", 0.7419, 0.4334, 0.8352], ["O", 0.3314, 0.673, 0.663], ["O", 0.3168, 0.9843, 0.7192]]}, "structure_after_r2scan": {"lattice_angstrom": [[9.228, 5.328, 0.0], [-9.228, 5.328, 0.0], [0.0, 0.0, 43.762]], "sites_fractional": [["Si", 0.0024, 0.5036, 0.6263], ["Si", 0.1654, 0.8359, 0.6266], ["Si", 0.998, 0.0013, 0.6268], ["Si", 0.1641, 0.333, 0.6254], ["Si", 0.3321, 0.6689, 0.6252], ["Si", 0.3303, 0.1663, 0.6279], ["Si", 0.4933, 0.502, 0.6255], ["Si", 0.6659, 0.8365, 0.6264], ["Si", 0.4975, 0.0011, 0.6256], ["Si", 0.669, 0.3382, 0.6268], ["Si", 0.8292, 0.6681, 0.6267], ["Si", 0.8344, 0.1713, 0.6261], ["C", 0.1665, 0.6704, 0.6118], ["C", 0.332, 0.0017, 0.6119], ["C", 0.1647, 0.1667, 0.6123], ["C", 0.3285, 0.5007, 0.6112], ["C", 0.4997, 0.835, 0.6118], ["C", 0.4989, 0.3347, 0.6132], ["C", 0.6637, 0.6687, 0.6119], ["C", 0.8331, 0.0031, 0.6123], ["C", 0.6661, 0.1693, 0.6127], ["C", 0.8346, 0.5039, 0.6123], ["C", 0.9976, 0.8346, 0.6129], ["C", 0.9993, 0.3353, 0.6115], ["Si", 0.1665, 0.6674, 0.5687], ["Si", 0.333, 0.0003, 0.5689], ["Si", 0.1661, 0.1663, 0.569], ["Si", 0.3322, 0.4999, 0.5684], ["Si", 0.4999, 0.8333, 0.5686], ["Si", 0.4998, 0.3331, 0.5694], ["Si", 0.6662, 0.6671, 0.5688], ["Si", 0.8336, 0.0006, 0.5689], ["Si", 0.6665, 0.1673, 0.569], ["Si", 0.8336, 0.5009, 0.569], ["Si", 0.9995, 0.8334, 0.5691], ["Si", 0.9997, 0.3334, 0.5686], ["C", 0.1667, 0.5, 0.5544], ["C", 0.3333, 0.8333, 0.5544], ["C", 0.1667, 1.0, 0.5544], ["C", 0.3333, 0.3333, 0.5544], ["C", 0.5, 0.6667, 0.5544], ["C", 0.5, 0.1667, 0.5544], ["C", 0.6667, 0.5, 0.5544], ["C", 0.8333, 0.8333, 0.5544], ["C", 0.6667, 1.0, 0.5544], ["C", 0.8333, 0.3333, 0.5544], ["C", 0.0, 0.6667, 0.5544], ["C", 0.0, 0.1667, 0.5544], ["Si", 0.1667, 0.5, 0.5111], ["Si", 0.3333, 0.8333, 0.5111], ["Si", 0.1667, 1.0, 0.5111], ["Si", 0.3333, 0.3333, 0.5111], ["Si", 0.5, 0.6667, 0.5111], ["Si", 0.5, 0.1667, 0.5111], ["Si", 0.6667, 0.5, 0.5111], ["Si", 0.8333, 0.8333, 0.5111], ["Si", 0.6667, 1.0, 0.5111], ["Si", 0.8333, 0.3333, 0.5111], ["Si", 0.0, 0.6667, 0.5111], ["Si", 0.0, 0.1667, 0.5111], ["C", 0.1667, 0.6667, 0.4967], ["C", 0.3333, 0.0, 0.4967], ["C", 0.1667, 0.1667, 0.4967], ["C", 0.3333, 0.5, 0.4967], ["C", 0.5, 0.8333, 0.4967], ["C", 0.5, 0.3333, 0.4967], ["C", 0.6667, 0.6667, 0.4967], ["C", 0.8333, 0.0, 0.4967], ["C", 0.6667, 0.1667, 0.4967], ["C", 0.8333, 0.5, 0.4967], ["C", 0.0, 0.8333, 0.4967], ["C", 0.0, 0.3333, 0.4967], ["Si", 0.1667, 0.6667, 0.4536], ["Si", 0.3333, 0.0, 0.4536], ["Si", 0.1667, 0.1667, 0.4536], ["Si", 0.3333, 0.5, 0.4536], ["Si", 0.5, 0.8333, 0.4536], ["Si", 0.5, 0.3333, 0.4536], ["Si", 0.6667, 0.6667, 0.4536], ["Si", 0.8333, 0.0, 0.4536], ["Si", 0.6667, 0.1667, 0.4536], ["Si", 0.8333, 0.5, 0.4536], ["Si", 0.0, 0.8333, 0.4536], ["Si", 0.0, 0.3333, 0.4536], ["C", 1.0, 0.5, 0.4393], ["C", 0.1667, 0.8333, 0.4393], ["C", 0.0, 0.0, 0.4393], ["C", 0.1667, 0.3333, 0.4393], ["C", 0.3333, 0.6667, 0.4393], ["C", 0.3333, 0.1667, 0.4393], ["C", 0.5, 0.5, 0.4393], ["C", 0.6667, 0.8333, 0.4393], ["C", 0.5, 1.0, 0.4393], ["C", 0.6667, 0.3333, 0.4393], ["C", 0.8333, 0.6667, 0.4393], ["C", 0.8333, 0.1667, 0.4393], ["Si", 1.0, 0.5, 0.3961], ["Si", 0.1667, 0.8333, 0.3961], ["Si", 0.0, 0.0, 0.3961], ["Si", 0.1667, 0.3333, 0.3961], ["Si", 0.3333, 0.6667, 0.3961], ["Si", 0.3333, 0.1667, 0.3961], ["Si", 0.5, 0.5, 0.3961], ["Si", 0.6667, 0.8333, 0.3961], ["Si", 0.5, 1.0, 0.3961], ["Si", 0.6667, 0.3333, 0.3961], ["Si", 0.8333, 0.6667, 0.3961], ["Si", 0.8333, 0.1667, 0.3961], ["C", 0.1667, 0.6667, 0.3817], ["C", 0.3333, 0.0, 0.3817], ["C", 0.1667, 0.1667, 0.3817], ["C", 0.3333, 0.5, 0.3817], ["C", 0.5, 0.8333, 0.3817], ["C", 0.5, 0.3333, 0.3817], ["C", 0.6667, 0.6667, 0.3817], ["C", 0.8333, 0.0, 0.3817], ["C", 0.6667, 0.1667, 0.3817], ["C", 0.8333, 0.5, 0.3817], ["C", 0.0, 0.8333, 0.3817], ["C", 0.0, 0.3333, 0.3817], ["H", 0.1667, 0.6667, 0.3572], ["H", 0.3333, 0.0, 0.3572], ["H", 0.1667, 0.1667, 0.3572], ["H", 0.3333, 0.5, 0.3572], ["H", 0.5, 0.8333, 0.3572], ["H", 0.5, 0.3333, 0.3572], ["H", 0.6667, 0.6667, 0.3572], ["H", 0.8333, 0.0, 0.3572], ["H", 0.6667, 0.1667, 0.3572], ["H", 0.8333, 0.5, 0.3572], ["H", 0.0, 0.8333, 0.3572], ["H", 0.0, 0.3333, 0.3572], ["Si", 0.0012, 0.5009, 1.0], ["Si", 0.1706, 0.836, 0.0002], ["Si", 0.0008, 0.9973, 0.9986], ["Si", 0.1635, 0.331, 0.0009], ["Si", 0.3337, 0.6592, 1.0], ["Si", 0.3397, 0.1676, 0.0008], ["Si", 0.5006, 0.4945, 0.0008], ["Si", 0.6648, 0.8281, 0.9996], ["Si", 0.5026, 0.9996, 0.999], ["Si", 0.6688, 0.3312, 0.0012], ["Si", 0.8348, 0.6642, 0.9985], ["Si", 0.8356, 0.1614, 0.9991], ["C", 0.1691, 0.6664, 0.0136], ["C", 0.3373, 0.9999, 0.0146], ["C", 0.1675, 0.1647, 0.0134], ["C", 0.3334, 0.4948, 0.0148], ["C", 0.4993, 0.8307, 0.0135], ["C", 0.5033, 0.3323, 0.0155], ["C", 0.6674, 0.6636, 0.0136], ["C", 0.8335, 0.9952, 0.0136], ["C", 0.6694, 0.1634, 0.0139], ["C", 0.8352, 0.4998, 0.0142], ["C", 0.0007, 0.8316, 0.0136], ["C", 0.9981, 0.3319, 0.0142], ["Si", 0.1671, 0.6667, 0.0572], ["Si", 0.3343, 0.9999, 0.0575], ["Si", 0.1665, 0.166, 0.0571], ["Si", 0.3333, 0.499, 0.0577], ["Si", 0.4997, 0.8331, 0.0571], ["Si", 0.5004, 0.3332, 0.058], ["Si", 0.6671, 0.6662, 0.0572], ["Si", 0.8333, 0.999, 0.0571], ["Si", 0.6671, 0.1657, 0.0572], ["Si", 0.8338, 0.5003, 0.0574], ["Si", 0.9996, 0.833, 0.057], ["Si", 0.999, 0.333, 0.0574], ["C", 0.1667, 0.5, 0.0718], ["C", 0.3333, 0.8333, 0.0718], ["C", 0.1667, 1.0, 0.0718], ["C", 0.3333, 0.3333, 0.0718], ["C", 0.5, 0.6667, 0.0718], ["C", 0.5, 0.1667, 0.0718], ["C", 0.6667, 0.5, 0.0718], ["C", 0.8333, 0.8333, 0.0718], ["C", 0.6667, 1.0, 0.0718], ["C", 0.8333, 0.3333, 0.0718], ["C", 0.0, 0.6667, 0.0718], ["C", 0.0, 0.1667, 0.0718], ["Si", 0.1667, 0.5, 0.1151], ["Si", 0.3333, 0.8333, 0.1151], ["Si", 0.1667, 1.0, 0.1151], ["Si", 0.3333, 0.3333, 0.1151], ["Si", 0.5, 0.6667, 0.1151], ["Si", 0.5, 0.1667, 0.1151], ["Si", 0.6667, 0.5, 0.1151], ["Si", 0.8333, 0.8333, 0.1151], ["Si", 0.6667, 1.0, 0.1151], ["Si", 0.8333, 0.3333, 0.1151], ["Si", 0.0, 0.6667, 0.1151], ["Si", 0.0, 0.1667, 0.1151], ["C", 0.1667, 0.6667, 0.1295], ["C", 0.3333, 0.0, 0.1295], ["C", 0.1667, 0.1667, 0.1295], ["C", 0.3333, 0.5, 0.1295], ["C", 0.5, 0.8333, 0.1295], ["C", 0.5, 0.3333, 0.1295], ["C", 0.6667, 0.6667, 0.1295], ["C", 0.8333, 0.0, 0.1295], ["C", 0.6667, 0.1667, 0.1295], ["C", 0.8333, 0.5, 0.1295], ["C", 0.0, 0.8333, 0.1295], ["C", 0.0, 0.3333, 0.1295], ["Si", 0.1667, 0.6667, 0.1726], ["Si", 0.3333, 0.0, 0.1726], ["Si", 0.1667, 0.1667, 0.1726], ["Si", 0.3333, 0.5, 0.1726], ["Si", 0.5, 0.8333, 0.1726], ["Si", 0.5, 0.3333, 0.1726], ["Si", 0.6667, 0.6667, 0.1726], ["Si", 0.8333, 0.0, 0.1726], ["Si", 0.6667, 0.1667, 0.1726], ["Si", 0.8333, 0.5, 0.1726], ["Si", 0.0, 0.8333, 0.1726], ["Si", 0.0, 0.3333, 0.1726], ["C", 1.0, 0.5, 0.1869], ["C", 0.1667, 0.8333, 0.1869], ["C", 0.0, 0.0, 0.1869], ["C", 0.1667, 0.3333, 0.1869], ["C", 0.3333, 0.6667, 0.1869], ["C", 0.3333, 0.1667, 0.1869], ["C", 0.5, 0.5, 0.1869], ["C", 0.6667, 0.8333, 0.1869], ["C", 0.5, 1.0, 0.1869], ["C", 0.6667, 0.3333, 0.1869], ["C", 0.8333, 0.6667, 0.1869], ["C", 0.8333, 0.1667, 0.1869], ["Si", 1.0, 0.5, 0.2301], ["Si", 0.1667, 0.8333, 0.2301], ["Si", 0.0, 0.0, 0.2301], ["Si", 0.1667, 0.3333, 0.2301], ["Si", 0.3333, 0.6667, 0.2301], ["Si", 0.3333, 0.1667, 0.2301], ["Si", 0.5, 0.5, 0.2301], ["Si", 0.6667, 0.8333, 0.2301], ["Si", 0.5, 1.0, 0.2301], ["Si", 0.6667, 0.3333, 0.2301], ["Si", 0.8333, 0.6667, 0.2301], ["Si", 0.8333, 0.1667, 0.2301], ["C", 0.1667, 0.6667, 0.2446], ["C", 0.3333, 0.0, 0.2446], ["C", 0.1667, 0.1667, 0.2446], ["C", 0.3333, 0.5, 0.2446], ["C", 0.5, 0.8333, 0.2446], ["C", 0.5, 0.3333, 0.2446], ["C", 0.6667, 0.6667, 0.2446], ["C", 0.8333, 0.0, 0.2446], ["C", 0.6667, 0.1667, 0.2446], ["C", 0.8333, 0.5, 0.2446], ["C", 0.0, 0.8333, 0.2446], ["C", 0.0, 0.3333, 0.2446], ["H", 0.1667, 0.6667, 0.269], ["H", 0.3333, 0.0, 0.269], ["H", 0.1667, 0.1667, 0.269], ["H", 0.3333, 0.5, 0.269], ["H", 0.5, 0.8333, 0.269], ["H", 0.5, 0.3333, 0.269], ["H", 0.6667, 0.6667, 0.269], ["H", 0.8333, 0.0, 0.269], ["H", 0.6667, 0.1667, 0.269], ["H", 0.8333, 0.5, 0.269], ["H", 0.0, 0.8333, 0.269], ["H", 0.0, 0.3333, 0.269], ["O", 0.4868, 0.5999, 0.9114], ["O", 0.6821, 0.9218, 0.8447], ["Sc", 0.992, 0.0028, 0.7578], ["O", 0.259, 0.2437, 0.9118], ["Zr", 0.4793, 0.4508, 0.7539], ["O", 0.9674, 0.8457, 0.7244], ["O", 0.6667, 0.3253, 0.9643], ["O", 0.6749, 0.6407, 0.7209], ["O", 0.1265, 0.1326, 0.7226], ["O", 0.3665, 0.4229, 0.793], ["Zr", 0.4559, 0.8621, 0.7624], ["Sc", 0.8343, 0.66, 0.7494], ["O", 0.6958, 0.191, 0.7178], ["O", 0.0699, 0.8599, 0.9083], ["Sc", 0.3034, 0.5513, 0.8136], ["O", 0.8916, 0.522, 0.7278], ["O", 0.2633, 0.7342, 0.9112], ["Zr", 0.7777, 0.1443, 0.7574], ["O", 0.4784, 0.5047, 0.6625], ["Sc", 0.2726, 0.2169, 0.8075], ["O", 0.339, 0.6418, 0.9628], ["O", 0.8087, 0.3005, 0.7877], ["Sc", 0.8112, 0.8205, 0.6941], ["O", 0.425, 0.2439, 0.7701], ["O", 0.9923, 0.9982, 0.6655], ["O", 0.3139, 0.1527, 0.6646], ["Sc", 0.1697, 0.0079, 0.6938], ["O", 0.7751, 0.7682, 0.9024], ["O", 0.59, 0.1565, 0.8728], ["Sc", 0.4527, 0.812, 0.9351], ["O", 0.6746, 0.9456, 0.7721], ["Sc", 0.1235, 0.2244, 0.8769], ["Sc", 0.6744, 0.8188, 0.8059], ["O", 0.5031, 0.8749, 0.7185], ["Sc", 0.7966, 0.621, 0.8165], ["O", 0.0053, 0.5077, 0.9619], ["O", 0.1761, 0.8507, 0.9629], ["Zr", 0.7837, 0.3837, 0.8763], ["Sc", 0.6687, 0.5874, 0.9304], ["O", 0.1419, 0.0098, 0.7893], ["Zr", 0.5724, 0.1964, 0.9292], ["O", 0.0123, 0.5007, 0.6634], ["Sc", 0.6219, 0.489, 0.6861], ["O", 0.5209, 0.3484, 0.7184], ["O", 0.4961, 0.4835, 0.9629], ["Sc", 0.584, 0.7315, 0.873], ["O", 0.777, 0.2393, 0.9129], ["O", 0.4967, 0.9916, 0.6632], ["O", 0.2447, 0.7748, 0.7765], ["Sc", 0.1978, 0.0375, 0.9355], ["O", 0.3767, 0.6304, 0.8561], ["O", 0.1062, 0.5308, 0.8339], ["O", 0.9732, 0.6523, 0.7838], ["Zr", 0.1353, 0.8339, 0.808], ["Sc", 0.8167, 0.952, 0.933], ["Sc", 0.7324, 0.0744, 0.8749], ["O", 0.5474, 0.0865, 0.7706], ["O", 0.9717, 0.53, 0.8974], ["Sc", 0.0707, 0.6946, 0.9305], ["O", 0.5093, 0.0023, 0.9606], ["O", 0.8379, 0.1774, 0.6645], ["O", 0.6872, 0.3561, 0.6645], ["Zr", 0.9872, 0.3265, 0.8139], ["O", 0.1594, 0.3299, 0.6634], ["O", 0.1536, 0.2977, 0.8325], ["Sc", 0.6629, 0.0128, 0.69], ["O", 0.4662, 0.7099, 0.7887], ["Zr", 0.2355, 0.5019, 0.6947], ["O", 0.1683, 0.069, 0.8596], ["Sc", 0.483, 0.1599, 0.7331], ["O", 0.8503, 0.1545, 0.9615], ["O", 0.81, 0.6682, 0.6644], ["O", 0.6695, 0.4979, 0.7785], ["Zr", 0.3663, 0.0658, 0.8636], ["Sc", 0.9714, 0.3405, 0.9355], ["O", 0.1467, 0.4089, 0.9032], ["O", 0.6572, 0.822, 0.9618], ["O", 0.6765, 0.8532, 0.6642], ["Sc", 0.9635, 0.8817, 0.8755], ["O", 0.1518, 0.3382, 0.9633], ["Sc", 0.3256, 0.835, 0.6904], ["O", 0.9545, 0.1558, 0.7801], ["O", 0.6431, 0.4039, 0.907], ["O", 0.6616, 0.6684, 0.8372], ["O", 0.8334, 0.6589, 0.9608], ["O", 0.2153, 0.6595, 0.7185], ["Zr", 0.3199, 0.4318, 0.9327], ["O", 0.834, 0.8036, 0.7829], ["O", 0.0266, 0.3585, 0.7152], ["O", 0.3731, 0.062, 0.9104], ["Sc", 0.8606, 0.3797, 0.6936], ["O", 0.8765, 0.2662, 0.8544], ["O", 0.355, 0.1716, 0.9637], ["Zr", 0.077, 0.5781, 0.7541], ["O", 0.8291, 0.0194, 0.7182], ["O", 0.9747, 0.7656, 0.8403], ["Sc", 0.1883, 0.5898, 0.8763], ["O", 0.1282, 0.4626, 0.7798], ["O", 0.1701, 0.8436, 0.6643], ["Sc", 0.6056, 0.2909, 0.7989], ["O", 0.9306, 0.0646, 0.8929], ["O", 0.3579, 0.4954, 0.7256], ["O", 0.6234, 0.9126, 0.9061], ["O", 0.2911, 0.8873, 0.8396], ["O", 0.0014, 0.9978, 0.9604], ["O", 0.4354, 0.2156, 0.8298], ["Sc", 0.008, 0.1756, 0.6944], ["O", 0.7364, 0.4274, 0.835], ["O", 0.3299, 0.6709, 0.6631], ["O", 0.3132, 0.9808, 0.7187]]}, "definitions": "The barrier for holes is the channel's valence edge less the insulator's, and that for electrons is the insulator's conduction edge less the channel's. By our own rule, the glass's valence edge passes over one filled level for every 20 anions, which in oxides usually puts it 0.2 to 0.7 eV under the highest, and with nitrogen can put it further. Its conduction edge passes over up to as many empty levels that are spread over fewer than ten atoms.", "run_times": ["r²SCAN and HSE06 on the channel's crystal (8 atoms): 8 s on 16 vCPUs (Intel Xeon).", "melt, quench and vibrations of the glass with PET-MAD, 6 runs (106 atoms): 1,448 to 1,593 s each on 4 vCPUs (AMD EPYC, Intel Xeon).", "r²SCAN relaxation of the glass in the DFT code, 6 runs (106 atoms): 140 to 406 s each on 16 vCPUs (AMD EPYC, Intel Xeon).", "levels of the glass in the DFT code, once with HSE06 and twice with dielectric-dependent PBE0, 6 runs (106 atoms): 230 to 471 s each on 16 vCPUs (AMD EPYC, Intel Xeon).", "melt and quench of the insulator on the channel with PET-MAD, 10 runs (278 atoms): 584 to 1,831 s each on 16 vCPUs (AMD EPYC, Intel Xeon).", "r²SCAN relaxation of the stack in the DFT code, 10 runs (374 atoms): 157 to 409 s each on 16 vCPUs (AMD EPYC)."]}